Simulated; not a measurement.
{"formula": "Sr(N3)2", "space_group": "Fddd", "property": "relaxed structure and ground state", "method": {"name": "B3LYP", "program": "dft", "in_general": "The crystal is relaxed with density functional theory in a plane-wave PAW code, using B3LYP, a hybrid functional that was fitted to molecules, with a fifth of exact exchange, with spin. DFT starts from a learned potential's guess (PET-MAD or PET-OMat) where that lies near the starting structure, and from the starting structure too where the guess goes far. A few collinear magnetic orders are tried wherever a moment survives, and the relaxation keeps the starting symmetry unless such an order lowers it. All this is at 0 K, for perfectly ordered crystals, without zero-point energy, spin–orbit coupling, a Hubbard U or long-range dispersion forces. Here r²SCAN relaxes each crystal first and searches its magnetic orders. B3LYP then relaxes it again on a coarser k-mesh, and its energy is corrected to the usual mesh by the change that r²SCAN shows between the two. In HSE06, where we tested it, that leaves an error of about 2 meV per atom in an insulator, and up to 20 in a metal. Where both functionals give a crystal no moments and a gap of over 0.15 eV, and r²SCAN shows that the coarser mesh displaces its structure, that is corrected in the same way."}, "values": {"volume_Å3_per_atom": 15.67, "density_g_per_cm3": 2.6, "formation_energy_eV_per_atom": -0.066, "band_gap_eV": 5.3, "least_direct_gap_eV": 5.3, "magnetic_order": "none"}, "structure": {"origin_choice": 2, "cell": {"a": 6.168, "b": 11.643, "c": 12.217}, "sites": [["Sr", "8a", 0.125, 0.125, 0.125], ["N", "16g", 0.125, 0.125, 0.499], ["N", "32h", 0.0223, 0.3122, 1.0002]], "relaxed_in": "B3LYP", "starting_structure": "a measured one from the Crystallography Open Database", "before_relaxation": {"space_group": "Fddd", "origin_choice": 2, "cell": {"a": 6.12, "b": 11.546, "c": 11.826}, "sites": [["Sr", "8a", 0.125, 0.125, 0.125], ["N", "16g", 0.125, 0.125, 0.4996], ["N", "32h", 0.0222, 0.3099, 0.9991]]}}, "measured": ["Measured at an unlisted temperature: a = 6.120 Å, b = 11.546 Å and c = 11.826 Å (Reckeweg and Simon, Zeitschrift für Naturforschung B 58, 1097, 2003; COD 7222771). The relaxed volume is 5.0% larger. In the measured cell, the relaxed fractional coordinates put every atom within 0.03 Å of its measured place."], "notes_on_the_results": {"notes": ["Relaxed Sr(N₃)₂: space group Fddd, 14 atoms in the primitive cell, 15.67 Å³ per atom, 2.60 g/cm³", "Neighbours: Sr has 8 N (4 at 2.73 and 4 at 2.76 Å) [SrN₈ square antiprism; 4 more N at 3.45 Å]. N1 has 2 N at 1.17 Å (179° apart). N2 has 1 N at 1.17 Å and 2 Sr at 2.73 and 2.76 Å.", "Formation energy: −0.066 eV per atom, from fcc Sr (space group Fm-3m) and N₂ molecules.", "Magnetism: no moments.", "r²SCAN had relaxed the crystal to 14.91 Å³ per atom.", "Band gap (B3LYP): 5.30 eV, direct, at Γ. On this structure r²SCAN's gap is 4.13 eV, and direct."]}, "run_times": {"this_calculation": ["r²SCAN single point, 4 runs (14 atoms): from 8 s (6×6×6 k-mesh) to 16 s (192 k-points) on 4 vCPUs (AMD EPYC), summing to 43 s.", "r²SCAN relaxation (14 atoms, 45 k-points, 6 steps): 31 s on 4 vCPUs (AMD EPYC).", "B3LYP relaxation (14 atoms, 3×3×3 k-mesh, 7 steps): 80 s on 16 vCPUs (Intel Xeon).", "r²SCAN single point with band energies, 2 runs (14 atoms, 45 k-points): 10 s (bands at 11 k-points) and 18 s (bands at 57 k-points) on 4 vCPUs (AMD EPYC).", "B3LYP single point with band energies (14 atoms, 3×3×3 k-mesh, bands at 6 k-points): 11 s on 16 vCPUs (AMD EPYC).", "Together these used 31 vCPU-minutes."]}}